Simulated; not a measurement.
{"formula": "Y3Zr2TaN6", "space_group": "C2/m", "property": "relaxed structure and formation energy", "method": {"name": "r²SCAN", "program": "dft", "known_error": "On compounds other than oxides and halides in our tests, it missed measured formation enthalpies by 0.06 eV per atom and volumes by 1.6% on average. Its competing phases and elements may have used any of our builds. Put on one zero, their energies agreed within 0.13 meV per atom in nine of ten, but about one magnetic run in fifty ended in another state."}, "notes": ["A learned potential took the relaxation's first steps, and DFT finished it. No distortion of lower symmetry was looked for, except any that an order of spins or orbitals brings, so the crystal may be unstable against one.", "The values with spin–orbit coupling rest on a further run, with no atom moved. All the others leave it out.", "The hull is built from a list of measured and predicted phases of these elements, in the same method. Most of those were relaxed by a learned potential and then loosely by DFT, which in a few left the potential's cell as it was.", "In our tests the cohesive energies of 22 transition metals missed by 0.4 eV per atom on average, and a compound carries its elements' errors in proportion.", "The states at the Fermi level are averaged over about 0.1 eV.", "A label such as Y1 counts that element's sites, in the structure's order.", "The formation energy is relative to hcp Y (ferromagnetic in r²SCAN, unlike the real metal; the moments lower that metal by about 40 meV per Y atom), ω-Zr (lower in r²SCAN than its usual form), bcc Ta and N₂ molecules.", "Our list of phases has no other structure of this formula, so none was compared."], "structure": {"cell": {"a": 5.7, "b": 9.87, "c": 5.778, "beta": 109.22}, "sites": [["Y", "2a", 0, 0, 0], ["Y", "4g", 0, 0.3326, 0], ["Zr", "4h", 0, 0.1668, 0.5], ["Ta", "2d", 0, 0.5, 0.5], ["N", "4i", 0.2508, 0, 0.7283], ["N", "8j", 0.2379, 0.3373, 0.726]], "relaxed_in": "r²SCAN", "before_relaxation": {"source": "a calculated one from the Alexandria database", "space_group": "C2/m", "cell": {"a": 5.735, "b": 9.927, "c": 5.813, "beta": 109.25}, "sites": [["Y", "2a", 0, 0, 0], ["Y", "4g", 0, 0.3326, 0], ["Zr", "4h", 0, 0.1664, 0.5], ["Ta", "2d", 0, 0.5, 0.5], ["N", "4i", 0.2526, 0, 0.7296], ["N", "8j", 0.2375, 0.3383, 0.7266]]}}, "values": {"formation_energy_eV_per_atom": -1.827, "energy_above_hull_meV_per_atom": 45, "cohesive_energy_eV_per_atom": 6.86, "band_gap_eV": 0.0, "states_at_fermi_level_per_eV_per_atom": 0.27, "unenhanced_sommerfeld_coefficient_mJ_per_K2_per_mol_of_atoms": 0.63, "density_g_per_cm3": 7.73, "volume_Å3_per_atom": 12.79, "magnetic_order": "none", "formation_energy_with_spin_orbit_eV_per_atom": -1.825, "band_gap_with_spin_orbit_eV": 0.0, "states_at_fermi_level_with_spin_orbit_per_eV_per_atom": 0.27, "dimensions_of_bonding": 3, "is_polar": false, "nearest_neighbours_Å": {"Ta–N": 2.23, "Zr–N": 2.28, "Y–N": 2.4}, "neighbours": {"Y1": "6 N (4 at 2.40 and 2 at 2.45 Å), 6 Y (2 at 3.28 and 4 at 3.29 Å), 2 Ta at 3.32 Å and 4 Zr at 3.33 Å [YN₆ octahedron, angles 84 to 96°]", "Y2": "6 N (4 at 2.40 and 2 at 2.45 Å), 6 Y (3 at 3.28, 2 at 3.29 and 1 at 3.30 Å), 4 Zr at 3.32 Å and 2 Ta at 3.33 Å [YN₆ octahedron, angles 84 to 95°]", "Zr": "6 N (2 at 2.28 and 4 at 2.29 Å), 3 Ta at 3.29 Å, 3 Zr at 3.29 Å and 6 Y (4 at 3.32 and 2 at 3.33 Å) [ZrN₆ octahedron, angles 85 to 94°]", "Ta": "6 N at 2.23 Å, 6 Zr at 3.29 Å and 6 Y (2 at 3.32 and 4 at 3.33 Å) [TaN₆ octahedron]", "N1": "1 Ta at 2.23 Å, 2 Zr at 2.29 Å and 3 Y (2 at 2.40 and 1 at 2.45 Å)", "N2": "1 Ta at 2.23 Å, 2 Zr at 2.28 and 2.29 Å and 3 Y (2 at 2.40 and 1 at 2.45 Å)"}, "lowest_mixture_of_other_formulas": [{"formula": "YZrN2", "space_group": "R-3m", "share_of_atoms": 0.583, "formation_energy_eV_per_atom": -1.974, "structure_is_from": "Alexandria"}, {"formula": "Y5ZrN6", "space_group": "C2/m", "share_of_atoms": 0.25, "formation_energy_eV_per_atom": -1.976, "structure_is_from": "Alexandria"}, {"formula": "TaN", "space_group": "P-62m", "share_of_atoms": 0.167, "formation_energy_eV_per_atom": -1.359, "structure_is_from": "the Materials Project"}], "energy_above_that_mixture_meV_per_atom": 45}, "notes_on_the_results": {"notes": ["Through its 6 N, each Y shares edges with 6 Y, 4 Zr and 2 Ta, and corners with 4 Zr and 2 Ta. Through its 6 N, Zr shares edges with 6 Y, 3 Zr and 3 Ta, and corners with 6 Y. Through its 6 N, Ta shares edges with 6 Y and 6 Zr, and corners with 6 Y.", "No lower state came from starting with parallel or opposed spins."]}, "run_times": {"relaxation_and_ground_state": ["The learned potential PET-MAD, first guess at the structure, which DFT may not use (12 atoms): 13 s on 4 vCPUs (AMD EPYC).", "r²SCAN single point, 3 runs (12 atoms): from 12 s (216 k-points, light settings) to 17 s (63 k-points, spin-polarised) on 4 vCPUs (AMD EPYC), summing to 42 s.", "r²SCAN single point, 8 runs: from 7 s (12 atoms, 6×6×6 k-mesh, spin-polarised, light settings) to 28 s (24 atoms, 108 k-points, spin-polarised, light settings) on 16 vCPUs (AMD EPYC), summing to 1.8 min.", "r²SCAN relaxation, 2 runs (12 atoms): 14 s (256 k-points, 5 steps) and 17 s (576 k-points, 4 steps) on 16 vCPUs (AMD EPYC).", "r²SCAN single point with band energies (12 atoms, 288 k-points, bands at 454 k-points): 20 s on 16 vCPUs (AMD EPYC).", "r²SCAN single point with density of states (12 atoms, 5×5×5 k-mesh, 10×10×10 k-mesh for the density of states): 10 s on 16 vCPUs (AMD EPYC).", "r²SCAN+SOC single point with density of states (12 atoms, 5×5×5 k-mesh, 10×10×10 k-mesh for the density of states): 31 s on 16 vCPUs (AMD EPYC).", "Together these used 57 vCPU-minutes."]}}